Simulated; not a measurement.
{"formula": "Fr4US5", "space_group": "I4", "property": "spin–orbit splittings at the band edges", "method": {"name": "r²SCAN with spin–orbit coupling", "program": "dft", "known_error": "In our tests on 11 semiconductors with no atom heavier than tellurium, r²SCAN's split-off energies were typically 5% under the measured ones (in Carrier and Wei, arXiv:cond-mat/0403409), while its gaps are usually too narrow, and its spin splittings have had only one test against measurement (Sakano et al., arXiv:1205.3005)."}, "notes": ["The bands, and so the gap, were made self-consistent with spin–orbit coupling, with no atom moved.", "Coordinates of k are in the reciprocal axes of the conventional cell.", "The remaining notes are on the crystal's structure and ground state.", "Nearly all the compounds of Fr from which the hull is built are copies of like elements' compounds, so a missing competing phase is likelier than usual.", "The gap in r²SCAN+rVV10 is typically 20 to 30% too narrow, by our tests.", "With spin–orbit coupling a gap in r²SCAN+rVV10 is usually too narrow, so it needn't be nearer the real one than the gap without."], "values": {"r²SCAN_gap_without_the_coupling_eV": 1.18, "r²SCAN_gap_with_the_coupling_eV": 0.96, "valence_top_at": "zone-boundary point k = (1, 0, 0)", "conduction_bottom_at": "near k = (0, 0, 0.5)", "valence_spin_splitting_meV": 0, "valence_spin_splitting_coefficient_α_eV_Å": "under 0.05", "conduction_spin_splitting_meV": 7}, "structure": {"cell": {"a": 10.467, "c": 6.8}, "sites": [["Fr", "8c", 0.0764, 0.3131, 0], ["U", "2a", 0, 0, 0.469], ["S", "2a", 0, 0, 0.1018], ["S", "8c", 0.0887, 0.2217, 0.5033]], "relaxed_in": "r²SCAN+rVV10", "starting_structure": "a guess, made by putting other elements into another crystal's structure, with its cell estimated from like compounds, by learned potentials and a fit to DFT's volumes"}, "ground_state": {"method": "r²SCAN+rVV10", "program": "dft", "energy_above_hull_meV_per_atom": 0, "magnetic_order": "none"}, "notes_on_the_results": {"notes": ["Without the coupling, neither edge is a threefold level that lies clear of the other bands, so no split-off energy is given.", "Spins at the valence edge: the band's two branches lie within 1 meV of each other. Near the zone-boundary point k = (1, 0, 0) they have no splitting that is linear in k, or one with a coefficient under 0.05 eV Å. The fit gives about 0.008, which is too small to be resolved here.", "Spins at the conduction edge: the band's two branches lie 6.9 meV apart. The edge is a valley away from the k-points at which time reversal makes them meet, so it has no linear coefficient. Of such points the band comes nearest to the edge at the zone-boundary point k = (0.5, 0, 0.5), 8.0 meV higher, near which its branches part by 2αk, with α of 0.05 eV Å roughly along [0 0 1] and under 0.05 across it."]}, "run_times": {"this_property": ["r²SCAN single point, 2 runs (10 atoms): 37 s (32 k-points) and 78 s (108 k-points) on 4 vCPUs (Intel Xeon).", "r²SCAN single point with band energies, 2 runs (10 atoms, 32 k-points): 39 s (bands at 3 k-points) and 89 s (bands at 37 k-points) on 4 vCPUs (Intel Xeon).", "r²SCAN+SOC single point with band energies (10 atoms, 32 k-points, with a search for the band edges over many further k-points): 7.9 min on 16 vCPUs (Intel Xeon).", "Together these used 2.4 vCPU-hours."]}}